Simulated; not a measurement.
{"formula": "ErCoGa", "space_group": "Pnma", "property": "electron–phonon coupling and superconductivity", "method": {"name": "An attempt at harmonic phonons and their coupling to the electrons by linear response in r²SCAN, without spin–orbit coupling, and then at the isotropic Eliashberg equations, with an assumed μ* of 0.13, the conventional value (arXiv:cond-mat/9604124), which we take at the phonons' root mean square energy", "program": "our DFT code", "known_error": "In our tests on 39 superconductors it gave 0.3 to 5.5 times the measured transition temperature, and typically 1.3 times, on 20 its λ was typically 1.5 times the value inferred from experiment, and a few metals that hardly superconduct, or don't, got transitions of up to 12 K, but no crystal in those tests has 4f moments."}, "notes": ["The 4f moments of Er, which would break the pairs and could remove any transition, are left out.", "The remaining notes are on the crystal's structure and ground state.", "Er is calculated as trivalent, with its 4f electrons held in the core, so their moment and levels are left out. Its PAW file is pslibrary's, regenerated with an added f projector that was set by agreement with VASP.", "r²SCAN puts the magnetic metals Cr, Fe and Co too low in energy beside many of their compounds, so one that has been made can seem unstable, most of all where that element is among its competing phases.", "r²SCAN can give a metal moments that are too large, or that the real one lacks, and can choose the wrong order."], "caution": "Some of these results are doubtful; see the notes after them.", "structure": {"cell": {"a": 7.095, "b": 4.377, "c": 6.77}, "sites": [["Er", "4c", 0.0209, 0.25, 0.1958], ["Co", "4c", 0.3451, 0.25, 0.9303], ["Ga", "4c", 0.1954, 0.25, 0.6047]], "relaxed_in": "r²SCAN", "starting_structure": "a measured one from the Crystallography Open Database"}, "values": {"electron_phonon_coupling_lambda": null, "superconducting_temperature_without_4f_moments_K": null}, "ground_state": {"method": "r²SCAN", "program": "our DFT code", "energy_above_hull_meV_per_atom": 14, "magnetic_order_without_4f_moments": "antiferromagnetic"}, "notes_on_the_results": {"notes": ["No value is given. The ground state has moments, which a run in PBEsol didn't keep, and this calculation is of the crystal without them.", "The run's numbers follow all the same. They may be far off.", "Our DFT code relaxed the crystal again in r²SCAN, where its volume is 3.2% smaller. Linear response gave its harmonic phonons and their coupling to the electrons, on a mesh that stands for a supercell 11 Å wide. The electrons' smearing of 0.4 eV, with which the phonons were calculated, can hide a weak charge-density wave. For the sums over the Fermi surface, the phonons and their coupling were interpolated onto a much denser mesh.", "Coupling: λ = 0.32, with 0.60 states per eV per atom at r²SCAN's Fermi level. The phonons that couple have a logarithmic mean of 14.1 meV and a root mean square of 17.0 meV, so λ⟨ω²⟩ = 92 meV². That product goes inversely as the mass of the atoms that move, so it weighs light atoms most, and compares the strength of scattering only between crystals of like masses. The highest phonon is 29.0 meV.", "Phonons under 15.5 meV give half of λ. By wavevector, the 42% of the zone that couples most strongly gives half. The three lowest of the 36 branches give 17%. By the atoms that move, Er gives 0.13, Co gives 0.10 and Ga gives 0.09.", "Transition: the isotropic Eliashberg equations give none down to 0.1 K with an assumed repulsion of μ* = 0.13, and 0.12 K with 0.10.", "The coupling makes the electrons 1 + λ = 1.32 times as heavy, and with that their heat capacity over the temperature is γ = 5.62 mJ/(mol K²) per formula unit. The bands alone give a plasma energy of E = 2.7 eV and a Fermi speed of v = 0.28 × 10⁶ m/s, in the mean over directions. With no isotropic transition, no gap, penetration depth or coherence length is given.", "With an eighth of the points on the mesh for the Fermi surface, λ comes out within 1%. The full mesh's density of states is within 3% of the converged one. The phonons' own mesh wasn't refined. At q = (0.5, 0, 0), q = (0.5, 0, 0.5), q = (0.5, 0.5, 0) and q = (0.5, 0.5, 0.5) in the reciprocal axes of the cell that is given, where a distortion would double the primitive cell, the phonons are merely interpolated, so an instability there could be missed."]}, "run_times": {"this_property": ["Our DFT code, r²SCAN single point, 2 runs (12 atoms): 8 s (48 k-points) and 62 s (400 k-points) on 4 vCPUs (Intel Xeon).", "Our DFT code, r²SCAN relaxation (12 atoms, 180 k-points, 6 steps): 9 s on 16 vCPUs (AMD EPYC).", "Our DFT code, r²SCAN DFPT electron–phonon coupling with its ground state, Boltzmann resistivity and Eliashberg equations (12 atoms, 216 k-points, 8-point q-mesh, 4,096-point fine k- and q-mesh): 1.7 h on 60 vCPUs (Intel Xeon).", "Together these used 102 vCPU-hours."]}}